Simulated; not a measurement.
{"formula": "Ba2La4Ti5O18", "space_group": "R3m", "property": "Bader charges", "method": {"name": "r²SCAN, with Bader's analysis of the density", "program": "our DFT code", "known_error": "In our tests on over 100 crystals, our DFT code's and VASP's mean charges of an element differed by 0.01 e in the median, and by about 0.3 e at most, in perchlorates, where our DFT code's match a calculation with all the electrons."}, "notes": ["Sites are numbered by element in the order of the structure's list, and are given only where an element's atoms differ by 0.05 e or more.", "A Bader charge is not an oxidation state: in a salt it's usually smaller, and in an alloy it also counts how the atoms share the space.", "Our own script averages the atoms' charges, and gives any maximum of the density on a bond between two like atoms of a non-metal or metalloid to those atoms.", "The remaining notes are on the crystal's structure and ground state.", "The gap in r²SCAN is typically 20 to 30% too narrow, by our tests."], "structure": {"cell": {"a": 5.572, "c": 40.297}, "sites": [["Ba", "3a", 0, 0, 0], ["Ba", "3a", 0, 0, 0.4492], ["La", "3a", 0, 0, 0.1752], ["La", "3a", 0, 0, 0.2725], ["La", "3a", 0, 0, 0.7225], ["La", "3a", 0, 0, 0.8988], ["Ti", "3a", 0, 0, 0.087], ["Ti", "3a", 0, 0, 0.3617], ["Ti", "3a", 0, 0, 0.5371], ["Ti", "3a", 0, 0, 0.6347], ["Ti", "3a", 0, 0, 0.8111], ["O", "9b", 0.1602, 0.8398, 0.2241], ["O", "9b", 0.166, 0.834, 0.0597], ["O", "9b", 0.1664, 0.8336, 0.7821], ["O", "9b", 0.167, 0.833, 0.6134], ["O", "9b", 0.1682, 0.8318, 0.3379], ["O", "9b", 0.1703, 0.8297, 0.5055]], "relaxed_in": "r²SCAN", "starting_structure": "a calculated one from the Materials Project"}, "values": {"mean_charges_e": {"Ba": 1.56, "La": 2.18, "Ti": 2.31, "O": -1.3}, "charges_of_unlike_sites_e": {"Ti1": 2.33, "Ti2": 2.3, "Ti3": 2.3, "Ti4": 2.26, "Ti5": 2.33, "O1": -1.26, "O2": -1.32, "O3": -1.32, "O4": -1.25, "O5": -1.31, "O6": -1.33}, "mean_basin_volumes_Å3": {"Ba": 19.6, "La": 17.9, "Ti": 6.8, "O": 12.0}}, "ground_state": {"method": "r²SCAN", "program": "our DFT code", "energy_above_hull_meV_per_atom": 54, "magnetic_order": "none"}, "run_times": {"this_property": ["Our DFT code, r²SCAN single point with Bader charges (29 atoms, 121 k-points): 17 s on 16 vCPUs (AMD EPYC)."]}}